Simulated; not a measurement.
{"formula": "CsCd2NpBr8", "space_group": "P-3", "property": "effective masses", "method": {"name": "r²SCAN+rVV10 without spin–orbit coupling or phonons, as the bare bands' conductivity masses, averaged over each edge's carriers at 300 K", "program": "The DFT code and BoltzTraP2 26.3.1"}, "notes": ["A carrier's mass is the harmonic mean over directions.", "The distance to the next band is the least at one k-point, among the states within 0.1 eV of the edge.", "A density-of-states mass is that of one band with both spins which would hold as many carriers.", "The moments are held in their order, which a real crystal may have lost at 300 K. Another order, even of nearly the same energy, can halve or double a heavy mass.", "Values are capped at 50 mₑ. A heavier mass is only rough, and the interpolation's noise can make it far too light.", "In reality an actinide's 5f bands are much changed by spin–orbit coupling and by correlation, which are left out, so the figures for any edge that is made of them are only a rough guide.", "The remaining notes are on the crystal's structure and ground state.", "A partly filled 5f shell has several states in r²SCAN, and a calculation can end in one that is up to 0.1 eV per atom above the lowest, with another gap and another ranking of the magnetic orders.", "The ground state's moments on neptunium are the spins alone, without the orbital moments that spin–orbit coupling brings. The real moments on neptunium, and their order, may be quite different, or they may vanish.", "r²SCAN puts the filled 5f levels of neptunium too high and the empty ones too low, so the real gap may be much wider than r²SCAN's, as it was by 1.5 to 2 eV in our tests of three dioxides.", "r²SCAN+rVV10 can choose the wrong magnetic order, or give one to a crystal that really has none."], "caution": "Some of these results are doubtful; see the notes after them.", "structure": {"cell": {"a": 6.904, "c": 10.199}, "sites": [["Cs", "1a", 0, 0, 0], ["Cd", "2d", "1/3", "2/3", 0.2332], ["Np", "1b", 0, 0, 0.5], ["Br", "2d", "1/3", "2/3", -0.0139], ["Br", "6g", 0.0284, 0.3439, 0.6733]], "relaxed_in": "r²SCAN+rVV10", "starting_structure": "a calculated one from the Alexandria database"}, "values": {"electron_mass_mₑ": "over 50", "electron_masses_by_direction_mₑ": {"in the ab plane": "over 50", "along c": "over 50"}, "electron_density_of_states_mass_mₑ": 16, "effective_density_of_conduction_states_at_300_K_per_cm3": 1.6e+21, "conduction_bottom_at": "A", "distance_to_the_next_conduction_band_of_its_spin_eV": 0.08, "distance_to_the_conduction_bottom_of_the_other_spin_eV": 0.35, "hole_mass_mₑ": 33, "hole_masses_by_direction_mₑ": {"in the ab plane": "over 50", "along c": 14}, "hole_density_of_states_mass_mₑ": 8.5, "effective_density_of_valence_states_at_300_K_per_cm3": 6.2e+20, "valence_top_at": "Γ", "distance_to_the_next_valence_band_of_its_spin_eV": 0.06, "distance_to_the_valence_top_of_the_other_spin_eV": 1.18}, "ground_state": {"method": "r²SCAN+rVV10", "program": "dft", "energy_above_hull_meV_per_atom": 90, "magnetic_order": "ferromagnetic", "kind_of_order_is_decided_in_this_method": false}, "notes_on_the_results": {"notes": ["The conduction band comes within 0.02 eV of its bottom at Γ too.", "Electrons, whose edge lies at A: 380 mₑ in the ab plane and 570 along c, with a harmonic mean of 420. Their band comes within 0.02 eV of that edge at Γ, where the gap counts as direct. Their density-of-states mass, that of one band with both spins which would hold as many carriers as all their valleys do, is 16.3 mₑ. At the edge's own wavevector, the next band of its spin lies 0.17 eV higher. Among the states within 0.1 eV of the edge, that vertical distance falls to about 0.08 eV. The other spin's edge lies about 0.35 eV higher.", "Holes, whose edge lies at Γ: 98 mₑ in the ab plane and 14.3 along c, with a harmonic mean of 33.1. Their density-of-states mass, that of one band with both spins which would hold as many carriers as all their valleys do, is 8.53 mₑ. At the edge's own wavevector, the next band of its spin lies 0.13 eV lower. Among the states within 0.1 eV of the edge, that vertical distance falls to about 0.06 eV. The other spin's edge lies about 1.18 eV lower.", "The gap of these bands, 1.89 eV, is well under HSE06's, 3.37, so their edges may be other states than the real ones, or have other shapes.", "The remaining notes are on the crystal's structure and ground state.", "The magnetic order is undecided, since the lowest states are too close to rank with confidence."], "on_the_method": {"known_error": "We have no test on magnets or on bands as narrow as its electrons' and holes', whose masses depend strongly on the functional, and whose real carriers often hop as small polarons."}}, "run_times": {"this_property": ["r²SCAN+rVV10 single point with band energies, 6 runs (12 atoms, 150 k-points, spin-polarised): from 55 s (bands at 1 k-point) to 2.9 min (bands at 320 k-points) on 16 vCPUs (Intel Xeon), summing to 12 min.", "BoltzTraP2, band interpolation and Boltzmann transport (12 atoms, 9 bands, 68 irreducible k-points): 5 s on 4 vCPUs (Intel Xeon).", "Together these used 3.1 vCPU-hours."]}}